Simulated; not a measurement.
{"fragment": "H2O", "formula": "H2O", "covered_by": "Si*, 18 in the cell, or 16.1 a nm²", "face": "CoSi₂(111)", "about": "Part of a network of reactions for the thermal atomic layer deposition of CoSi2 on itself. The slab was cut from the crystal at rev-vdW-DF2's lattice (a = 5.349 Å), and is 10.7 Å thick, with its lowest 50% of atoms held and Si outermost. In rev-vdW-DF2 it had the lowest surface energy of 18 endings of 9 low-index faces that aren't polar, each in its smallest cell, at chemical potentials midway between those of the film's equilibria with its two neighbouring solids. In rev-vdW-DF2's tests of this slab with Cl, CO and an adatom, a finer k-mesh than the energies' moved an energy of adsorption by up to 0.02 eV (1.6%), a wider cell (where the site was the same) by 0.01 eV (1.2%), and more held layers by 0.09 eV (7.5%), where the percentages are of those energies' mean size.", "method": "Plane-wave PAW DFT in our DFT code. rev-vdW-DF2 made the structures and vibrations, from starts that learned potentials proposed, and r²SCAN+rVV10, optB88-vdW and RPBE are single points on those structures. optB88-vdW is close kin to rev-vdW-DF2, so their agreement shows little. RPBE has no dispersion, so it binds large fragments too weakly, to the slab and to each other. A star marks what is adsorbed. Energies are electronic, with no zero-point energy unless they say so. PET-MAD ran with D3 dispersion. The slab is Co36Si72, with its lowest 54 atoms held, in a cell of 1.12 nm² by 30 Å, with a dipole correction. Its k-mesh is 2×2 shifted for structures and 3×3 shifted for energies, which are extrapolated from a Gaussian smearing of 0.2 eV. Each energy had a search for lower electronic states. rev-vdW-DF2's also tested for a magnet, and the other methods have spin only where it found one. In a bond or a structure the slab's atoms are marked (s) and the layer's (l), and z is from the slab's highest atom under the layer alone. Atoms count as bonded within 1.22 times the sum of their covalent radii plus 0.1 Å, and hollows of different stacking aren't told apart. Wavenumbers are with the slab held still, so by the reduced mass the stretch of a bond to one of its atoms is too low, by up to about half where that atom is much the lighter. The layer is held still too, so the stretch of a heavy atom's bond to one of its light atoms can be several times too low. The layer serves as the surface. Its atoms stay near their places in the lowest arrangement found in which all touch the slab, and none of the slab's moves by over about 1.8 Å. Each energy is taken against that layer alone. Whatever the equation names is added to the whole layer. Whether such a layer would form, or last at a process's temperature, isn't tested here.", "the_layer_alone_in_rev-vdW-DF2": {"copies_by_their_bonds": {"Si to 1 Si": 9, "Si to 1 Co and 3 Si": 9}, "contacts_of_bonding_length_between_copies": {"Si–Si": 27}}, "known_errors": ["Against 9 binding energies of H, O and small molecules on Ru, Rh and Ir, derived from measurements, the mean absolute error was 0.33 eV (29% of the mean size) in rev-vdW-DF2, 0.49 (43%) in r²SCAN+rVV10, 0.33 (29%) in optB88-vdW and 0.29 (25%) in RPBE. In rev-vdW-DF2, all of them were too strong. RPBE's error is mostly that of NH₃ and two alkanes, which it binds too weakly or not at all. In rev-vdW-DF2, 7 differences between them of over 0.2 eV (0.61 on average) were 25% off, and 100% had the right sign. So rev-vdW-DF2 missed our pass mark (0.2 eV and 25%, with differences under 50% off and 85% right in sign). Trends between faces are barely tested. No measured case had a halogen, a precursor or a large ligand, or was on Mo or a compound.", "That check is of clean faces. Among spectators only two values were checked, water's binding among O on Ru and CO's barrier to burning among O on Rh (with 0.44 of a layer, against the measured 0.5), and the mean absolute error was 0.18 eV (20% of the mean size) in rev-vdW-DF2, 0.33 (37%) in r²SCAN+rVV10, 0.18 (21%) in optB88-vdW and 0.27 (30%) in RPBE. These are too few for a pass.", "A lower arrangement may exist. A fragment that is no step's reactant has seldom had such a start.", "Of 161 random states and tops on covered faces, a search twice as long from another seed found one lower by over 0.1 eV for 29 (18%), by 1.12 eV at most, and only a higher one for 25. It found one for 1 of the 2 that had none.", "In 14 random cases with no spin in the narrower cells, VASP's r²SCAN+rVV10 gave the saddles' heights over their two ends within 0.008 eV of this program's on average (1.0% of their mean size), and 0.04 eV at worst."], "search": "The learned potential PET-MAD relaxed 32 starts, and then 16 changes to the lowest. Another learned potential relaxed the lowest again, with more starts. DFT relaxed 5 of the proposed structures.", "reaction": "H2O(g) → H2O*", "its_energy_eV": {"covered": {"rev-vdW-DF2": -0.17, "r²SCAN+rVV10": -0.19, "optB88-vdW": -0.2, "RPBE": 0.04, "range": "0.24 eV, 160% of their mean size (0.03 eV without RPBE)", "signs": "differ, but only by RPBE's"}, "clean": {"rev-vdW-DF2": -0.34, "r²SCAN+rVV10": -0.46, "optB88-vdW": -0.32, "RPBE": -0.02}}, "rise_from_the_clean_face_eV": {"rev-vdW-DF2": 0.17, "r²SCAN+rVV10": 0.27, "optB88-vdW": 0.13, "RPBE": 0.07, "range": "0.20 eV, 125% of their mean size (0.14 eV without RPBE)", "signs": "agree"}, "in_rev-vdW-DF2": {"bonded": "no bond to the slab", "bonded_on_the_clean_face": "O to 1 Si", "bonds_to_the_slab_Å": "none, and the nearest contact is 2.88 Å", "own_bonds_Å": {"O1–H2": 0.98, "O1–H3": 0.98}, "bader_charge_e": -0.03, "bader_charges_e": {"O1": -1.1, "H2": 0.53, "H3": 0.53}, "work_function_eV": {"the_layer_alone": 5.13, "with_it": 5.23}, "wavenumbers_cm-1": "48 51 77 147 223 269 1579 3582 3676", "structure_Å": "O1 0.00 0.00 5.21; H2 -0.89 0.38 5.07; H3 -0.13 -0.96 5.06"}, "notes": ["H2O* is bound differently on the clean face (O to 1 Si), so the two faces' values are of unlike states."], "run_times": ["a search for a fragment's layers with the learned potential PET-MAD (134 atoms): 4,875 s on 16 vCPUs (AMD EPYC).", "anneals by molecular dynamics, and relaxations with a learned potential, and not DFT (126 atoms): 145 s on one shared H100.", "relaxations with a learned potential, and not DFT, 2 runs (126 to 129 atoms): 2 to 10 s each on one shared H100.", "rev-vdW-DF2 relaxation of a slab in our DFT code, 7 runs (126 to 129 atoms): 55 to 422 s each on 16 vCPUs (AMD EPYC, Intel Xeon).", "rev-vdW-DF2 single point on a slab in our DFT code, with a search for lower electronic states, 4 runs (126 to 129 atoms): 33 to 470 s each on 16 vCPUs (AMD EPYC).", "a search for a fragment's poses with the learned potential PET-MAD (129 atoms): 243 s on 16 vCPUs (AMD EPYC).", "r²SCAN+rVV10 single point on a slab in our DFT code, with a search for lower electronic states, 2 runs (126 to 129 atoms): 214 to 220 s each on 16 vCPUs (AMD EPYC).", "optB88-vdW single point on a slab in our DFT code, with a search for lower electronic states, 2 runs (126 to 129 atoms): 64 to 249 s each on 16 vCPUs (AMD EPYC, Intel Xeon).", "RPBE single point on a slab in our DFT code, with a search for lower electronic states, 2 runs (126 to 129 atoms): 60 to 65 s each on 16 vCPUs (AMD EPYC, Intel Xeon).", "rev-vdW-DF2 force constants of an adsorbate by finite differences in our DFT code (129 atoms): 958 s on 16 vCPUs (Intel Xeon)."]}